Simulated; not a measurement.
{"formula": "Y2MgSnO6", "space_group": "R3", "property": "Pockels effect", "method": {"name": "r²SCAN perturbation theory for χ⁽²⁾, the Raman tensors, the Born charges and the vibrations at Γ, in a clamped cell at 0 K and at low optical frequency", "program": "The DFT code, with our own scripts for combining those by Veithen, Gonze and Ghosez's formula", "known_error": "In our tests on ten bulk crystals with gaps over 1.5 eV in r²SCAN, a main entry was typically 16% from the measured one and 0.6 to 1.3 times it, but three or four times off against films of AlN and GaN, and other entries were rougher."}, "notes": ["r is in Voigt's notation, with x along a and z along c. Symmetry gives the entries that aren't listed, and all change sign in the inverted crystal.", "Each largest value is over all polarisations of the light and directions of the field. The field's sense, which isn't given, is the one that makes r positive, and its parts' signs follow that.", "A field E changes the refractive index n by −n³rE/2.", "Where a cation has a lone pair, as Pb, Bi and Sn can, r²SCAN can greatly overstate the polar distortion, as it did in PbTiO₃ and Sn₂P₂S₆.", "The values leave out spin–orbit coupling.", "The remaining notes are on the crystal's structure and ground state.", "The gap in r²SCAN is typically 20 to 30% too narrow, by our tests."], "structure": {"cell": {"a": 5.532, "c": 14.169}, "sites": [["Y", "3a", 0, 0, 0], ["Y", "3a", 0, 0, 0.5001], ["Mg", "3a", 0, 0, 0.2222], ["Sn", "3a", 0, 0, 0.7188], ["O", "9b", 0.0628, 0.3497, 0.7886], ["O", "9b", 0.0645, 0.7068, 0.2894]], "relaxed_in": "r²SCAN", "starting_structure": "a calculated one from the Alexandria database"}, "values": {"largest_r_pm_per_V": 2.21, "largest_n3r_pm_per_V": 16.8, "largest_n3r_over_the_permittivity_along_the_field_pm_per_V": 1.22, "of_the_largest_r": {"light_polarised": "at θ = 87° from z and φ = −54° from x", "field": "at θ = 30° from z and φ = −18° from x", "electrons_part_pm_per_V": 0.32, "ions_part_pm_per_V": 1.89, "clamped_permittivity_along_the_field": 13.8, "vibrations_that_give_most": [{"frequency_cm-1": 206, "part_pm_per_V": 1.02, "kinetic_energy": "66% on Y, 17% on O and 13% on Sn"}]}, "r_pm_per_V": {"r13": 1.93, "r22": 0.85, "r11": -0.62, "r33": -0.54, "r51": 0.25, "r41": -0.18}, "electrons_parts_pm_per_V": {"r13": 0.26, "r22": 0.02, "r11": -0.26, "r33": -0.22, "r51": 0.27, "r41": 0.0}, "ions_parts_pm_per_V": {"r13": 1.67, "r22": 0.83, "r11": -0.36, "r33": -0.32, "r51": -0.02, "r41": -0.18}, "refractive_indices_for_light_polarised": {"across c": 1.966, "along c": 1.917}}, "ground_state": {"method": "r²SCAN", "program": "dft", "energy_above_hull_meV_per_atom": 67, "magnetic_order": "none"}, "notes_on_the_results": {"notes": ["The electrons' response keeps r²SCAN's own gap, which is about 4.5 eV on its k-mesh, though a mesh can miss the band edges. The cell is clamped, as above its acoustic resonances, so the part that a piezoelectric strain adds is left out.", "The product n³r is largest for about the same light and field as r.", "The ratio of n³r to the clamped permittivity along the field is largest for about the same light and field as r."]}, "run_times": {"this_property": ["r²SCAN DFPT Raman tensors and χ⁽²⁾ with their ground state (10 atoms, 3×3×3 k-mesh, 4×4×4 k-mesh for the density and further k-points of its own for the field's response): 17 s on 16 vCPUs (AMD EPYC).", "r²SCAN DFPT Γ-point phonons, permittivity and Born charges with their ground state (10 atoms, 4×4×4 k-mesh, further k-points of its own for the field's response): 14 s on 16 vCPUs (AMD EPYC).", "Together these used 8.3 vCPU-minutes."]}}